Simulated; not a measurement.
{"formula": "PdHg", "space_group": "P4/mmm", "property": "relaxed structure and formation energy", "method": {"name": "r²SCAN", "program": "our DFT code", "known_error": "On alloys and other crystals with few anions or none in our tests, it missed measured formation enthalpies by 0.05 eV per atom and volumes by 1.5% on average. Its competing phases and elements may have used one too. Put on one zero, their energies agreed within 0.13 meV per atom in nine of ten, but about one magnetic run in fifty ended in another state."}, "notes": ["A learned potential took the relaxation's first steps, and DFT finished it. No distortion of lower symmetry was looked for, except any that an order of spins or orbitals brings, so the crystal may be unstable against one.", "The values with spin–orbit coupling rest on a further run, with no atom moved. All the others leave it out. In our tests on six compounds, our DFT code and VASP differed by 0.01 eV per atom on average in the coupling's effect on the formation energy.", "The hull is built from a list of measured and predicted phases of these elements, in the same method. Most of those were relaxed by a learned potential and then loosely by DFT, which in a few left the potential's cell as it was.", "In our tests the cohesive energies of 22 transition metals missed by 0.4 eV per atom on average, and a compound carries its elements' errors in proportion.", "The states at the Fermi level are averaged over about 0.1 eV."], "values": {"formation_energy_eV_per_atom": -0.225, "energy_above_hull_meV_per_atom": 0, "cohesive_energy_eV_per_atom": 2.51, "band_gap_eV": 0.0, "states_at_fermi_level_per_eV_per_atom": 0.25, "unenhanced_sommerfeld_coefficient_mJ_per_K2_per_mol_of_atoms": 0.58, "density_g_per_cm3": 14.57, "volume_Å3_per_atom": 17.49, "magnetic_order": "none", "formation_energy_with_spin_orbit_eV_per_atom": -0.257, "band_gap_with_spin_orbit_eV": 0.0, "states_at_fermi_level_with_spin_orbit_per_eV_per_atom": 0.25, "dimensions_of_bonding": 3, "is_polar": false, "nearest_neighbours_Å": {"Pd–Hg": 2.86}, "neighbours": {"Pd": "8 Hg at 2.86 Å and 4 Pd at 3.05 Å [cuboctahedron]", "Hg": "8 Pd at 2.86 Å and 4 Hg at 3.05 Å [cuboctahedron]"}, "lowest_mixture_of_other_formulas": [{"formula": "Pd4Hg3", "space_group": "R-3", "share_of_atoms": 0.7, "formation_energy_eV_per_atom": -0.209, "structure_is_from": "Alexandria"}, {"formula": "PdHg2", "space_group": "P4/mmm", "share_of_atoms": 0.3, "formation_energy_eV_per_atom": -0.178, "structure_is_by_analogy": true}], "energy_above_that_mixture_meV_per_atom": -24}, "measured": ["Measured at an unlisted temperature: a = 3.026 Å and c = 3.702 Å (Bayliss, The Canadian Mineralogist 28, 751, 1990; COD 9004221). The relaxed volume is 3.2% larger.", "The measured hardness is 1.24 GPa, a Vickers hardness under 0.98 N, ranging to 1.34 GPa, on granular material (quoted by the Handbook of Mineralogy).", "Measured: density 15.03 g/cm³ (potarite, calculated from X-ray cell).", "Measured: density 14.88 g/cm³ (potarite).", "Measured: formation enthalpy -11.3 kcal/mol.", "Measured: formation enthalpy -11.3 kcal/mol, or -0.245 eV/atom.", "Measured: volume 16.95 Å³/atom (diffraction).", "Measured: volume 16.91 Å³/atom (diffraction)."], "structure": {"cell": {"a": 3.049, "c": 3.763}, "sites": [["Pd", "1a", 0, 0, 0], ["Hg", "1d", 0.5, 0.5, 0.5]], "relaxed_in": "r²SCAN", "before_relaxation": {"source": "a measured one from the Crystallography Open Database", "space_group": "P4/mmm", "cell": {"a": 3.026, "c": 3.702}, "sites": [["Pd", "1a", 0, 0, 0], ["Hg", "1d", 0.5, 0.5, 0.5]]}}, "notes_on_the_results": {"notes": ["The formation energy is relative to fcc Pd (ferromagnetic in r²SCAN, unlike the real metal; the moments lower it by about 10 meV per atom) and solid Hg.", "Learned potentials relaxed some other structures of this formula and put them higher, and DFT didn't calculate them. The nearest is in space group P2_13, and is estimated to lie about 90 meV per atom higher.", "The relaxed crystal is itself among the listed phases, one from the Materials Project, and the Materials Project or the COD lists a sample in its space group.", "No lower state came from starting with parallel spins."]}, "run_times": {"relaxation_and_ground_state": ["Our DFT code, r²SCAN single point, 4 runs (2 atoms): from 4 s (1,536 k-points, light settings) to 6 s (1,536 k-points, spin-polarised, light settings) on 4 vCPUs (AMD EPYC), summing to 21 s.", "Our DFT code, r²SCAN relaxation, 2 runs (2 atoms): 12 s (2,592 k-points, 7 steps) and 15 s (5,808 k-points, 6 steps) on 4 vCPUs (AMD EPYC).", "Our DFT code, r²SCAN single point with band energies (2 atoms, 1,134 k-points, bands at 486 k-points): 6 s on 4 vCPUs (AMD EPYC).", "Our DFT code, r²SCAN single point with density of states (2 atoms, 4,000 k-points): 8 s on 4 vCPUs (AMD EPYC).", "Our DFT code, r²SCAN+SOC single point with density of states (2 atoms, 4,000 k-points): 10 s on 16 vCPUs (AMD EPYC).", "Together these used 6.8 vCPU-minutes."]}}